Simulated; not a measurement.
{"formula": "RbLaCl4", "space_group": "Pnma", "property": "relaxed structure and formation energy", "method": {"name": "r²SCAN+rVV10", "program": "dft"}, "notes": ["A learned potential took the relaxation's first steps, and DFT finished it. No distortion of lower symmetry was looked for, except any that an order of spins or orbitals brings, so the crystal may be unstable against one.", "The hull is built from a list of measured and predicted phases of these elements, in the same method. Most of those were relaxed by a learned potential and then loosely by DFT, which in a few left the potential's cell as it was.", "A label such as Cl1 counts that element's sites, in the structure's order.", "The formation energy is relative to bcc Rb, double hcp La and Cl₂ molecules.", "Our list of phases has no other structure of this formula, so none was compared.", "The gap of a halide in r²SCAN+rVV10 is typically 25 to 35% too narrow, by our tests."], "values": {"formation_energy_eV_per_atom": -2.709, "energy_above_hull_meV_per_atom": 0, "cohesive_energy_eV_per_atom": 4.43, "band_gap_eV": 4.24, "gap_is_direct": false, "least_direct_gap_eV": 4.26, "density_g_per_cm3": 3.71, "volume_Å3_per_atom": 27.31, "magnetic_order": "none", "dimensions_of_bonding": 3, "is_polar": false, "nearest_neighbours_Å": {"La–Cl": 2.89, "Rb–Cl": 3.18}, "neighbours": {"Rb": "9 Cl (7 at 3.18 to 3.29 and 2 at 3.96 Å)", "La": "9 Cl at 2.89 to 3.06 Å [LaCl₉ tricapped trigonal prism]", "Cl1": "3 La (2 at 2.97 and 1 at 3.00 Å) and 1 Rb at 3.18 Å", "Cl2": "1 La at 2.89 Å and 4 Rb (2 at 3.27 and 2 at 3.29 Å)", "Cl3": "2 La at 2.89 Å (99° apart) and 2 Rb at 3.18 and 3.24 Å", "Cl4": "3 La (2 at 3.04 and 1 at 3.06 Å) and 2 Rb at 3.96 Å"}, "lowest_mixture_of_other_formulas": [{"formula": "Rb2LaCl5", "space_group": "Pnma", "share_of_atoms": 0.667, "formation_energy_eV_per_atom": -2.628, "structure_is_from": "the Materials Project"}, {"formula": "LaCl3", "space_group": "P6_3/m", "share_of_atoms": 0.333, "formation_energy_eV_per_atom": -2.871, "structure_is_from": "the Materials Project"}], "energy_above_that_mixture_meV_per_atom": 0}, "structure": {"cell": {"a": 7.739, "b": 4.404, "c": 19.226}, "sites": [["Rb", "4c", 0.2241, 0.25, 0.2024], ["La", "4c", 0.2501, 0.25, 0.9401], ["Cl", "4c", 0.008, 0.25, 0.0619], ["Cl", "4c", 0.0881, 0.25, 0.8045], ["Cl", "4c", 0.1006, 0.25, 0.3637], ["Cl", "4c", 0.1422, 0.25, 0.54]], "relaxed_in": "r²SCAN+rVV10", "before_relaxation": {"source": "a calculated one from the Alexandria database", "space_group": "Pnma", "cell": {"a": 7.803, "b": 4.462, "c": 19.803}, "sites": [["Rb", "4c", 0.218, 0.25, 0.204], ["La", "4c", 0.2505, 0.25, 0.9408], ["Cl", "4c", 0.0071, 0.25, 0.0607], ["Cl", "4c", 0.0953, 0.25, 0.808], ["Cl", "4c", 0.0983, 0.25, 0.3665], ["Cl", "4c", 0.1405, 0.25, 0.5368]]}}, "notes_on_the_results": {"notes": ["Through its 9 Cl, La shares faces with 2 La, and edges with 4 La. That count leaves out Rb.", "The relaxed crystal is itself among the listed phases, one from Alexandria.", "No moments survive from a start with parallel spins.", "The band gap is indirect, from a point near k = (0, 0.25, 0) to the zone-boundary point k = (0, 0.5, 0). The least direct gap lies at a point near k = (0, 0.25, 0). Here k is in the reciprocal axes of the conventional cell."], "on_the_method": {"known_error": "On compounds with a large volume per atom in our tests, it missed measured formation enthalpies by 0.06 eV per atom and volumes by 1.7% on average. Its competing phases and elements may have used any of our builds. Put on one zero, their energies agreed within 0.13 meV per atom in nine of ten, but about one magnetic run in fifty ended in another state."}}, "run_times": {"relaxation_and_ground_state": ["The learned potential PET-MAD, first guess at the structure, which DFT may not use (24 atoms): 16 s on 4 vCPUs (AMD EPYC).", "r²SCAN+rVV10 single point, 2 runs (24 atoms): 14 s (56 k-points) and 16 s (18 k-points, spin-polarised) on 16 vCPUs (Intel Xeon).", "r²SCAN+rVV10 relaxation (24 atoms, 18 k-points, 5 steps): 18 s on 16 vCPUs (Intel Xeon).", "r²SCAN+rVV10 single point with band energies, 3 runs (24 atoms, 18 k-points): from 6 s (bands at 6 k-points) to 19 s (bands at 44 k-points) on 16 vCPUs (Intel Xeon), summing to 43 s.", "Together these used 25 vCPU-minutes."]}}